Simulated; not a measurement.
{"material": "amorphous SiO₂/largely crystalline HfO₂ with an oxide layer of 50% Al and 50% Dy, at 3.6×10¹⁴ cations/cm²", "family": "thinner and thicker dipole layers between amorphous silica and largely crystalline hafnia", "design": {"dopant": "Al", "codopant": "Dy", "share": 50, "cations": 4}, "added_cations_1e14_per_cm2": {"Al": 1.81, "Dy": 1.81}, "method": "Learned potentials made this structure. NEP89 quenched the two films, and PET-MAD relaxed them, and then, with every mass set to 25 u, melted the middle of the stack at 5000 K, held it at 3200 K for 4.5 ps, cooled it to 1400 K in 9 ps and then to 100 K, and relaxed it. r²SCAN in our DFT code at 500 eV (PAW, Γ point, dipole correction) then relaxed it for up to 12 steps, towards 0.12 eV/Å. Atoms tagged 0 stayed where the potentials put them, and those tagged 2 moved as one body. The undoped stacks' and crystalline oxides' values were calculated beforehand in our DFT code, with the same PAW files. A threshold shift is the vacuum step of a blank, which is the same stack with a layer of HfO₂, less this stack's. The learned potential is poor for open 4f shells, so it melted Y in place of Dy, and only the DFT relaxation tells the two apart. There Dy is trivalent, with its 4f electrons held in the core, so their levels are left out of the gap. The blank's layer has as many cations as this one. What HSE06 adds to the blank is taken from a blank with eight. No cell was tested for whether bonds still join the silica to the hafnia.", "check_against_measurements": "At this dose the method failed its check. With La, Al and Y, mean shifts from the blank were 0.165 V off, where predicting no shift gives 0.166, though the three came out in the measured order. From the stack with no layer, which wasn't the check's zero, they were 0.05 V off. The measured values were interpolated or scaled from other doses, and the other elements and quantities are unchecked at this one. Measured with Al alone, in other stacks: +40 mV for each 10¹⁴/cm² (Suarez-Segovia et al., IEEE Electron Device Letters), and +0.12 V for 0.56 nm of its oxide (Zheng et al., IEEE Transactions on Electron Devices, 2022). Measured with Dy alone, in other stacks: about −0.25 V from a 1 nm cap, of which an unknown share reached the interface (Van Elshocht et al., Journal of Vacuum Science and Technology B 27, 209, 2009).", "limits": "There is no silicon channel, gate metal or fixed charge, and the layer was put at the interface by hand. The potentials have no explicit long-range electrostatics. PET-MAD's energies favour large dipoles more than r²SCAN's do, so it probably exaggerates differences between layers. The slab's free faces can set its gap. The melt's height is fixed by an assumed volume for each oxide, which the added thickness mostly repeats.", "note": "This is one small glass. Its step scatters from glass to glass by 0.6 to 1.2 V, depending on the layer, so only the mean of many is a prediction. A state's shares are as our DFT code divides it among the atoms, and another division would give other shares.", "caution": "Some of these results are doubtful; see the notes after them.", "zero_of_the_shifts": "The blank only adds HfO₂ to HfO₂, which should shift nothing, yet its vacuum step lies 0.21 ± 0.05 V from that of the stack with no layer, for an unknown cause. So the zero of these shifts is unsure by about that much, and those from the blank were mostly more negative than the measured ones. This layer's mean shift is negative from the blank and positive from the stack with no layer, so the calculation doesn't show which way it moves a threshold.", "threshold_shift_of_all_cells_V": {"mean": -0.112, "standard_error": 0.088, "cells": 124, "mean_from_the_stack_with_no_layer": 0.103}, "r2SCAN": {"vacuum_step_hafnia_less_silica_eV": -0.679, "slab_gap_eV": 4.162, "highest_filled_state_shares": {"Si": 0.0, "O": 0.95, "Hf": 0.05, "Al": 0.0, "Dy": 0.0}, "lowest_empty_state_shares": {"Si": 0.09, "O": 0.61, "Hf": 0.24, "Al": 0.01, "Dy": 0.06}, "threshold_shift_V": -0.853, "largest_force_left_eV_per_angstrom": 0.033, "dopants": {"Al": {"effective_coordination_number": 4.43, "oxygen_bond_angstrom": 1.804, "share_of_its_oxygens_on_Si": 0.22, "share_of_its_oxygens_on_Hf": 0.78}, "Dy": {"effective_coordination_number": 5.57, "oxygen_bond_angstrom": 2.29, "share_of_its_oxygens_on_Si": 0.58, "share_of_its_oxygens_on_Hf": 0.67}}, "Si_O_Si_bridges": 42, "oxygens_on_one_Si": 12, "O_O_bonds": 0}, "structure_from_the_learned_potentials": {"cell_angstrom": [10.5, 10.5, 27.0], "elements": "Si O O Si O O O O O O O O O O Si O O O O Si O Si O Si O O O Si O O Si O Si Si O O O O O Si O O Si Si Si Si Si O O O O O O Si Si O O O Si Si Si Si O O O O O O Si Si O O O O Hf O O Hf Hf O O Hf O O O O O Hf Hf O O Hf Hf O O Hf O O O O O Hf O O O Hf Hf Hf O O Hf O O O Hf O O O O O O O O Hf O Hf Hf Hf Hf O O O O O O O O Hf Hf Hf Hf O O O O Al O O O O O Al Dy Dy", "tags": "1001111100110100100000001010110110011001000101000001100100111100111110012212212222211111122211212111212122211212122211221122112121112212122211111111111111", "positions_angstrom": [[5.357, 5.154, 9.693], [6.033, 1.217, 6.085], [3.886, 8.082, 8.401], [1.587, 2.254, 13.024], [0.813, 1.757, 11.658], [10.314, 7.241, 11.224], [10.414, 0.752, 9.188], [6.615, 4.17, 10.078], [4.447, 2.524, 7.812], [1.002, 2.716, 5.048], [7.32, 7.387, 16.202], [8.002, 2.372, 11.253], [8.086, 0.843, 7.771], [1.709, 7.781, 9.647], [3.244, 1.565, 8.341], [6.092, 9.52, 7.617], [2.522, 1.19, 13.815], [9.304, 9.105, 7.82], [6.905, 5.936, 5.814], [1.547, 9.244, 5.652], [5.449, 5.414, 8.064], [9.769, 4.477, 8.281], [0.288, 3.91, 7.181], [2.596, 6.413, 5.775], [6.159, 0.63, 11.895], [10.462, 9.365, 5.373], [8.171, 10.365, 10.165], [6.982, 0.121, 6.787], [2.653, 3.436, 12.618], [3.87, 4.467, 10.191], [2.14, 1.703, 5.663], [9.106, 4.815, 11.244], [2.954, 4.695, 11.536], [4.805, 9.402, 8.588], [7.857, 9.764, 5.719], [8.94, 3.371, 9.084], [1.93, 8.067, 12.498], [8.753, 5.523, 7.591], [1.642, 5.239, 5.177], [4.83, 9.81, 17.016], [5.622, 3.816, 5.912], [9.032, 7.354, 5.756], [8.516, 5.862, 6.027], [7.743, 0.792, 11.461], [4.952, 2.414, 6.261], [1.069, 0.842, 10.334], [9.152, 8.893, 6.185], [4.192, 6.049, 5.756], [2.104, 0.169, 5.111], [2.278, 7.878, 5.07], [9.487, 4.816, 5.166], [0.247, 2.638, 13.915], [2.462, 1.527, 9.783], [5.515, 5.344, 6.428], [2.284, 7.912, 8.152], [5.057, 9.542, 10.185], [2.138, 6.531, 7.33], [2.01, 1.713, 7.299], [9.033, 10.474, 8.765], [1.138, 8.218, 11.099], [10.455, 5.664, 10.823], [8.124, 3.738, 10.443], [3.814, 0.082, 8.179], [1.738, 9.137, 7.256], [0.145, 5.401, 9.258], [1.08, 9.85, 10.976], [5.578, 6.408, 10.654], [5.363, 9.632, 15.514], [5.248, 9.754, 11.78], [0.465, 4.179, 5.591], [3.65, 2.209, 5.314], [3.995, 10.023, 12.778], [7.409, 10.025, 21.885], [2.162, 3.014, 21.902], [10.156, 9.774, 15.948], [2.162, 10.018, 21.89], [4.605, 6.511, 21.952], [5.288, 6.758, 16.571], [6.034, 3.014, 20.411], [9.849, 3.018, 21.949], [7.409, 3.021, 21.879], [0.789, 10.019, 20.419], [9.851, 6.521, 21.942], [1.8, 8.943, 15.655], [8.589, 0.438, 12.737], [9.042, 1.319, 15.456], [6.077, 4.801, 16.539], [7.494, 1.267, 17.591], [7.72, 4.686, 17.781], [2.161, 6.521, 21.901], [4.605, 3.008, 21.946], [0.791, 3.02, 20.428], [2.212, 4.677, 17.792], [8.783, 2.88, 17.653], [10.174, 4.768, 20.133], [2.122, 9.589, 13.781], [2.198, 8.266, 19.939], [4.05, 8.389, 17.398], [3.748, 0.528, 16.824], [0.309, 10.326, 13.968], [7.446, 8.268, 19.934], [8.538, 6.516, 14.908], [10.172, 8.27, 20.127], [1.415, 10.068, 18.353], [2.201, 4.771, 19.946], [8.704, 8.269, 21.516], [3.453, 1.261, 21.524], [8.27, 7.961, 17.984], [1.419, 4.258, 15.937], [7.447, 4.776, 19.93], [2.238, 1.411, 17.823], [4.604, 10.011, 21.949], [4.896, 6.58, 14.597], [9.85, 10.019, 21.942], [8.7, 1.269, 21.513], [7.444, 1.269, 19.927], [10.314, 8.295, 17.328], [8.964, 6.188, 18.197], [10.173, 1.272, 20.129], [4.918, 1.262, 20.127], [3.577, 3.106, 17.726], [1.332, 6.445, 18.318], [4.923, 4.765, 20.136], [3.453, 8.261, 21.524], [5.968, 10.155, 18.166], [5.694, 6.664, 12.68], [8.701, 4.768, 21.516], [1.872, 8.249, 17.667], [6.035, 10.014, 20.416], [0.933, 3.069, 18.228], [6.21, 1.754, 16.171], [0.862, 1.218, 16.405], [2.197, 1.273, 19.939], [4.921, 8.262, 20.134], [6.344, 6.634, 18.353], [7.411, 6.52, 21.895], [8.545, 10.023, 17.345], [0.792, 6.519, 20.424], [6.04, 6.515, 20.421], [3.456, 4.762, 21.529], [10.276, 2.99, 16.201], [9.526, 8.187, 14.833], [3.508, 5.8, 16.732], [6.06, 8.538, 12.423], [1.413, 5.194, 11.396], [5.19, 3.193, 16.794], [4.363, 3.162, 15.132], [9.005, 4.762, 15.857], [7.444, 6.115, 13.353], [3.807, 5.608, 12.549], [6.285, 3.01, 18.322], [9.665, 1.168, 13.819], [3.287, 4.898, 14.658], [4.814, 1.063, 14.556]]}, "structure_after_r2SCAN": {"cell_angstrom": [10.5, 10.5, 27.0], "elements": "Si O O Si O O O O O O O O O O Si O O O O Si O Si O Si O O O Si O O Si O Si Si O O O O O Si O O Si Si Si Si Si O O O O O O Si Si O O O Si Si Si Si O O O O O O Si Si O O O O Hf O O Hf Hf O O Hf O O O O O Hf Hf O O Hf Hf O O Hf O O O O O Hf O O O Hf Hf Hf O O Hf O O O Hf O O O O O O O O Hf O Hf Hf Hf Hf O O O O O O O O Hf Hf Hf Hf O O O O Al O O O O O Al Dy Dy", "tags": "1001111100110100100000001010110110011001000101000001100100111100111110012212212222211111122211212111212122211212122211221122112121112212122211111111111111", "positions_angstrom": [[5.43, 5.137, 9.673], [6.033, 1.217, 6.085], [3.886, 8.082, 8.401], [1.804, 2.176, 12.889], [0.851, 1.77, 11.6], [10.342, 7.203, 11.245], [10.445, 0.759, 9.14], [6.678, 4.141, 10.09], [4.447, 2.524, 7.812], [1.002, 2.716, 5.048], [7.869, 7.14, 16.016], [8.055, 2.345, 11.268], [8.086, 0.843, 7.771], [1.654, 7.764, 9.6], [3.244, 1.565, 8.341], [6.092, 9.52, 7.617], [2.833, 1.066, 13.44], [9.304, 9.105, 7.82], [6.905, 5.936, 5.814], [1.547, 9.244, 5.652], [5.449, 5.414, 8.064], [9.769, 4.477, 8.281], [0.288, 3.91, 7.181], [2.596, 6.413, 5.775], [6.311, 0.548, 11.956], [10.462, 9.365, 5.373], [8.258, 10.354, 10.18], [6.982, 0.121, 6.787], [2.787, 3.44, 12.532], [3.95, 4.469, 10.136], [2.14, 1.703, 5.663], [9.224, 4.731, 11.237], [3.069, 4.731, 11.497], [4.805, 9.402, 8.588], [7.857, 9.764, 5.719], [8.963, 3.343, 9.064], [2.08, 7.999, 12.343], [8.753, 5.523, 7.591], [1.642, 5.239, 5.177], [5.424, 9.609, 16.757], [5.622, 3.816, 5.912], [9.032, 7.354, 5.756], [8.516, 5.862, 6.027], [7.89, 0.763, 11.5], [4.952, 2.414, 6.261], [1.087, 0.829, 10.297], [9.152, 8.893, 6.185], [4.192, 6.049, 5.756], [2.104, 0.169, 5.111], [2.278, 7.878, 5.07], [9.487, 4.816, 5.166], [0.538, 2.49, 13.905], [2.488, 1.522, 9.779], [5.515, 5.344, 6.428], [2.284, 7.912, 8.152], [5.154, 9.544, 10.158], [2.138, 6.531, 7.33], [2.01, 1.713, 7.299], [9.058, 10.479, 8.75], [1.145, 8.201, 11.062], [10.534, 5.635, 10.813], [8.191, 3.701, 10.449], [3.814, 0.082, 8.179], [1.738, 9.137, 7.256], [0.163, 5.4, 9.239], [1.086, 9.835, 10.936], [5.719, 6.421, 10.561], [6.02, 9.445, 15.286], [5.522, 9.605, 11.721], [0.465, 4.179, 5.591], [3.65, 2.209, 5.314], [4.33, 9.676, 12.802], [8.014, 9.78, 21.656], [2.766, 2.769, 21.674], [10.691, 9.586, 15.873], [2.766, 9.774, 21.662], [5.209, 6.266, 21.723], [5.835, 6.55, 16.378], [6.638, 2.77, 20.182], [10.453, 2.773, 21.72], [8.013, 2.777, 21.65], [1.393, 9.775, 20.19], [10.455, 6.277, 21.714], [2.293, 8.789, 15.464], [8.758, 0.436, 12.767], [9.447, 1.117, 15.5], [6.577, 4.588, 16.293], [8.077, 1.07, 17.303], [8.239, 4.495, 17.554], [2.766, 6.277, 21.672], [5.21, 2.764, 21.718], [1.395, 2.776, 20.199], [2.792, 4.454, 17.609], [9.339, 2.724, 17.524], [10.779, 4.524, 19.904], [2.427, 9.481, 13.612], [2.802, 8.022, 19.71], [4.625, 8.203, 17.149], [4.298, 0.294, 16.531], [0.606, 10.217, 13.868], [8.05, 8.024, 19.705], [9.046, 6.336, 14.671], [10.777, 8.026, 19.898], [1.966, 9.833, 18.096], [2.805, 4.527, 19.717], [9.308, 8.025, 21.287], [4.058, 1.017, 21.295], [8.876, 7.708, 17.785], [1.932, 4.111, 15.768], [8.052, 4.532, 19.701], [2.807, 1.17, 17.582], [5.209, 9.767, 21.72], [5.323, 6.423, 14.439], [10.455, 9.775, 21.713], [9.305, 1.024, 21.284], [8.049, 1.025, 19.698], [10.899, 8.025, 17.144], [9.542, 5.935, 18.014], [10.778, 1.028, 19.9], [5.522, 1.018, 19.898], [4.136, 2.867, 17.468], [1.9, 6.207, 18.113], [5.527, 4.521, 19.907], [4.058, 8.016, 21.296], [6.53, 9.969, 17.92], [6.049, 6.606, 12.562], [9.305, 4.524, 21.287], [2.448, 7.998, 17.447], [6.64, 9.77, 20.188], [1.515, 2.834, 18.017], [6.741, 1.561, 15.907], [1.405, 1.041, 16.185], [2.802, 1.029, 19.71], [5.526, 8.018, 19.905], [6.914, 6.371, 18.136], [8.015, 6.276, 21.666], [9.135, 9.78, 17.266], [1.396, 6.275, 20.195], [6.644, 6.271, 20.192], [4.061, 4.518, 21.3], [10.809, 2.847, 16.097], [10.045, 7.991, 14.704], [4.05, 5.613, 16.577], [6.508, 8.455, 12.206], [1.521, 5.216, 11.349], [5.739, 2.972, 16.54], [4.864, 2.947, 14.88], [9.501, 4.575, 15.646], [7.806, 6.036, 13.181], [4.007, 5.606, 12.466], [6.845, 2.783, 18.068], [9.941, 1.024, 13.82], [3.761, 4.698, 14.518], [5.315, 0.851, 14.351]]}, "notes_on_the_results": {"known_limit": "Where our DFT code holds a lanthanide's 4f shell in the core, it uses pslibrary's PAW files with an added f projector. That projector was set by agreement with VASP, so a repeat in VASP isn't wholly independent. "}, "run_times": ["melt and quench of 2 cells with the learned potential PET-MAD, 64 runs (154 atoms): 1,965 to 4,939 s each on 4 vCPUs (AMD EPYC, Intel Xeon).", "r²SCAN relaxation in our DFT code, 126 runs (154 atoms): 100 to 594 s each on 16 vCPUs (AMD EPYC, Intel Xeon).", "HSE06 single point in our DFT code, 4 runs (154 atoms): 413 to 609 s each on 16 vCPUs (AMD EPYC)."]}